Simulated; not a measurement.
{"series": "Permittivity and gap: perovskite SrTiO₃ with 1 Mg for Ti in 8 formula units, made neutral, in the lowest arrangement found, stress-free", "what_changes": "what makes it neutral", "about": "These values are gathered from the members' own records, and the series may have further members that aren't given here. A pair of members is compared in the methods that have both. The methods disagree on it if two put it in opposite orders, each by more than any stated margin, and it's otherwise too close to tell if one is within that margin. Signs are counted likewise. A percentage is null where the mean size is within the margin. Agreement between methods doesn't show that they're right.", "quantities": [{"quantity": "1000 over the mean static permittivity", "methods_and_checks": ["DFT in VASP at 0 K, in small ordered cells, from structures that the learned potential PET-MAD proposed. Each functional has its own relaxations. A ferroelectric cell's permittivity is that of one frozen domain. So a dopant or strain that makes it more polar can lower it here, and yet raise it at room temperature, by bringing the Curie point nearer. No such permittivity has a check against measurements. Of the checks against measurements that bear on such cells, r²SCAN+rVV10 passed 2 and missed 3, as the members' records say. It missed the check of changes with doping and alloying. A doped cell is one arrangement in one shape of cell, either of which can decide the sign of a change. Undoped SrTiO₃ is slightly ferroelectric here in r²SCAN+rVV10 and PBEsol, but not in the LDA, so a change that undoes this can raise its permittivity. The real crystal isn't polar even when cold, because of its ions' quantum motion, which is left out here."]}, {"quantity": "the permittivity between fields of ±1 MV/cm along the most polarisable axis", "methods_and_checks": ["DFT in VASP at 0 K, in small ordered cells, from structures that the learned potential PET-MAD proposed. Each functional has its own relaxations. Of the checks against measurements that bear on such cells, r²SCAN+rVV10 passed none and missed 1, as the members' records say. A doped cell is one arrangement in one shape of cell, either of which can decide the sign of a change."]}, {"quantity": "the gap, in eV", "methods_and_checks": ["DFT in VASP at 0 K, in small ordered cells, from structures that the learned potential PET-MAD proposed. Each functional has its own relaxations, but for the hybrids and any G₀W₀, which are on the r²SCAN+rVV10 structures. Of the checks against measurements that bear on such cells, HSE06 passed 1 and missed none, as the members' records say. A doped cell is one arrangement in one shape of cell, either of which can decide the sign of a change."], "agreement": {"margin": 0.02, "all methods": {"on_each_pair's_order": {"agree": 5, "disagree": 0, "too_close_to_tell": 1}}}}]}